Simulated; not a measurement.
{"material": "amorphous Sc₀.₉Si₀.₁O₁.₅₅ on Ge", "family": "amorphous insulators on silicon, germanium and other cubic channels", "design": {"channel": "Ge", "host": "Sc", "guest": "Si", "share": 0.1, "nitrogen": 0}, "what": "one periodic stack of amorphous Sc₀.₉Si₀.₁O₁.₅₅ and Ge(001), with two interfaces", "formula": "Sc46Ge88O95Si5", "method": "A stack is periodic, with two abrupt interfaces on Ge(001), and has no native oxide, interlayer, hydrogen or fixed charge. The insulator has just enough extra anions to take the electrons of the faces' cut bonds. The insulator was melted and quenched between the faces by the learned potential PET-MAD, with every mass set to 25 u, under restraints that keep the channel whole, its back bonds free of anions, the anions apart and the film unpolarised. Then r²SCAN relaxed it for up to about eight steps at one k-point, with the channel's inner planes held, and lined up the two sides by the potentials at their atoms. The insulator's edges are medians over 6 cells of the glass alone, which PET-MAD quenched and r²SCAN relaxed. They are from PBE0 with 1/ε∞ of exact exchange, in one snapshot of PET-MAD's zero-point and 300 K vibrations. The channel's edges are HSE06's at r²SCAN's lattice, with the valence edge raised as spin–orbit coupling raises r²SCAN's. The code is our DFT code, but for the channel's lattice and spin–orbit shift and the glass's ε∞, which are VASP's.", "check_against_measurements": {"summary": "This method failed its check, against internal photoemission from one group on 12 channels and photoemission from seven groups on silicon. Between channels, a change in the insulator's conduction edge over the channel's valence edge was 0.68 eV off (root mean square), where 0.5 was allowed and predicting no change gives 0.70. A change of insulator was 0.69 eV off for electrons, against 0.64, and 0.87 for holes, against 0.92. Without silica, both were about twice as far off as predicting no change. Against internal photoemission, the conduction edges of insulators other than silica lay 0.5 eV too low on silicon, on average, and 0.5 eV too high on germanium. Barriers for holes were 0.7 eV too high on average, and Al₂O₃'s and HfO₂'s on silicon 0.9 to 2.3 eV too high. Nine of the alloy channels weren't compared, SiGe among them. The channel's gap, which the barrier for electrons subtracts, is unchecked, as are the density, the permittivity and the bonds.", "properties": {}}, "caveats": ["The potential feels no long-range field, and it sets where the ions near the interface end up, and so the interface's dipole. Melting eight pairs again in r²SCAN moved their mean barriers by up to 0.7 eV, and the standard errors leave that out.", "A stack has a gap if r²SCAN gives it over 0.3 eV at its one k-point. The others are averaged in, and the mean is unsound if they are the majority.", "By our own rule, a cell is partly crystallised if its cations' strongest Bragg peak is over half a perfect crystal's. Glassy ones have 0.15 to 0.4 of it, and some lie between.", "The hybrid's gaps of these glasses can miss those of real films by about 2 eV either way. Silica's is 9.9 eV against a measured 8.9 (Afanas'ev and Stesmans, 2000)."], "this_stack": {"electron_barrier_ev": 2.758, "hole_barrier_ev": 2.787, "r2scan_gap_at_one_k_point_ev": 0.464}, "mean_of_all_stacks": {"electron_barrier_ev": 2.88, "hole_barrier_ev": 2.667, "percent_with_a_gap": 100.0}, "partly_crystallised": false, "strongest_bragg_peak_of_the_cations": 0.29, "mean_atom_of_the_channel_faces": {"bonds_to_insulator_anions": 2.0, "bonds_to_insulator_cations": 0.0, "bonds_along_the_face": 0.0, "share_with_under_four_bonds": 0.062}, "largest_force_left_ev_angstrom": 0.114, "quench_ps": 13.8, "structure_from_learned_potential": {"lattice_angstrom": [[11.361, 0.0, 0.0], [0.0, 11.361, 0.0], [0.0, 0.0, 31.91]], "sites_fractional": [["Ge", 0.0278, 0.0183, 0.453], ["Ge", 0.2343, 0.2389, 0.4506], ["Ge", 0.0159, 0.5192, 0.4422], ["Ge", 0.2281, 0.7277, 0.4408], ["Ge", 0.5226, 0.0034, 0.4545], ["Ge", 0.7348, 0.2156, 0.4498], ["Ge", 0.5435, 0.517, 0.4485], ["Ge", 0.7404, 0.7292, 0.4384], ["Ge", 0.1289, 0.3731, 0.4022], ["Ge", 0.3785, 0.1202, 0.4082], ["Ge", 0.1208, 0.8773, 0.4016], ["Ge", 0.3842, 0.6159, 0.4042], ["Ge", 0.6377, 0.3694, 0.4033], ["Ge", 0.8792, 0.1145, 0.4048], ["Ge", 0.6228, 0.8751, 0.4016], ["Ge", 0.879, 0.6219, 0.3958], ["Ge", 0.9976, 0.2488, 0.3587], ["Ge", 0.2533, 0.002, 0.359], ["Ge", 1.0, 0.7544, 0.3553], ["Ge", 0.2538, 0.4982, 0.3577], ["Ge", 0.4999, 0.2485, 0.3601], ["Ge", 0.7513, 0.9983, 0.3575], ["Ge", 0.4969, 0.7501, 0.3577], ["Ge", 0.7517, 0.4948, 0.3554], ["Ge", 0.125, 0.125, 0.3115], ["Ge", 0.375, 0.375, 0.3115], ["Ge", 0.125, 0.625, 0.3115], ["Ge", 0.375, 0.875, 0.3115], ["Ge", 0.625, 0.125, 0.3115], ["Ge", 0.875, 0.375, 0.3115], ["Ge", 0.625, 0.625, 0.3115], ["Ge", 0.875, 0.875, 0.3115], ["Ge", 0.0, 0.0, 0.267], ["Ge", 0.25, 0.25, 0.267], ["Ge", 0.0, 0.5, 0.267], ["Ge", 0.25, 0.75, 0.267], ["Ge", 0.5, 0.0, 0.267], ["Ge", 0.75, 0.25, 0.267], ["Ge", 0.5, 0.5, 0.267], ["Ge", 0.75, 0.75, 0.267], ["Ge", 0.125, 0.375, 0.2225], ["Ge", 0.375, 0.125, 0.2225], ["Ge", 0.125, 0.875, 0.2225], ["Ge", 0.375, 0.625, 0.2225], ["Ge", 0.625, 0.375, 0.2225], ["Ge", 0.875, 0.125, 0.2225], ["Ge", 0.625, 0.875, 0.2225], ["Ge", 0.875, 0.625, 0.2225], ["Ge", 0.0, 0.25, 0.178], ["Ge", 0.25, 0.0, 0.178], ["Ge", 0.0, 0.75, 0.178], ["Ge", 0.25, 0.5, 0.178], ["Ge", 0.5, 0.25, 0.178], ["Ge", 0.75, 0.0, 0.178], ["Ge", 0.5, 0.75, 0.178], ["Ge", 0.75, 0.5, 0.178], ["Ge", 0.125, 0.125, 0.1335], ["Ge", 0.375, 0.375, 0.1335], ["Ge", 0.125, 0.625, 0.1335], ["Ge", 0.375, 0.875, 0.1335], ["Ge", 0.625, 0.125, 0.1335], ["Ge", 0.875, 0.375, 0.1335], ["Ge", 0.625, 0.625, 0.1335], ["Ge", 0.875, 0.875, 0.1335], ["Ge", 0.0085, 0.9941, 0.0872], ["Ge", 0.2519, 0.2496, 0.0874], ["Ge", 0.0043, 0.4984, 0.0894], ["Ge", 0.255, 0.75, 0.0884], ["Ge", 0.5017, 0.9983, 0.0875], ["Ge", 0.7485, 0.2499, 0.0885], ["Ge", 0.4991, 0.4986, 0.0871], ["Ge", 0.7518, 0.7527, 0.0879], ["Ge", 0.135, 0.3832, 0.0435], ["Ge", 0.3827, 0.1303, 0.0421], ["Ge", 0.1433, 0.876, 0.0402], ["Ge", 0.3739, 0.6254, 0.0426], ["Ge", 0.6267, 0.3777, 0.0423], ["Ge", 0.8767, 0.1191, 0.0471], ["Ge", 0.6317, 0.8793, 0.0416], ["Ge", 0.8863, 0.6306, 0.0468], ["Ge", 0.9834, 0.2682, 0.0084], ["Ge", 0.2923, 0.9861, 0.9949], ["Ge", 0.0242, 0.7363, 0.0008], ["Ge", 0.2327, 0.5275, 0.9948], ["Ge", 0.5203, 0.2374, 0.9962], ["Ge", 0.7405, 0.0255, 0.9968], ["Ge", 0.5243, 0.7297, 0.001], ["Ge", 0.7634, 0.5062, 0.0034], ["O", 0.914, 0.8441, 0.8711], ["O", 0.8982, 0.869, 0.6536], ["O", 0.1542, 0.637, 0.7856], ["O", 0.3444, 0.0166, 0.8533], ["O", 0.8079, 0.5417, 0.5575], ["O", 0.807, 0.2423, 0.4984], ["Sc", 0.9919, 0.0134, 0.6573], ["Sc", 0.9553, 0.9615, 0.7617], ["Sc", 0.1752, 0.7655, 0.635], ["O", 0.7653, 0.7442, 0.8212], ["O", 0.7447, 0.3928, 0.6952], ["O", 0.2571, 0.7951, 0.4889], ["O", 0.7929, 0.6615, 0.6246], ["Sc", 0.1628, 0.6717, 0.5316], ["O", 0.541, 0.0307, 0.7723], ["O", 0.959, 0.8224, 0.9627], ["O", 0.1798, 0.2941, 0.7522], ["Sc", 0.7283, 0.1188, 0.889], ["O", 0.2982, 0.4792, 0.9495], ["Sc", 0.108, 0.4591, 0.7564], ["O", 0.7382, 0.9758, 0.8429], ["O", 0.7885, 0.5224, 0.9469], ["Sc", 0.8401, 0.2496, 0.7186], ["O", 0.2228, 0.8497, 0.5728], ["O", 0.2537, 0.2345, 0.9051], ["Sc", 0.7043, 0.072, 0.7857], ["O", 0.1028, 0.1563, 0.8359], ["O", 0.6334, 0.1334, 0.9856], ["Sc", 0.3519, 0.6183, 0.6908], ["O", 0.462, 0.3073, 0.866], ["Sc", 0.5265, 0.8592, 0.6452], ["O", 0.7349, 0.2127, 0.828], ["O", 0.3629, 0.9626, 0.9478], ["O", 0.0011, 0.2336, 0.955], ["O", 0.9222, 0.1782, 0.6708], ["O", 0.7828, 0.9294, 0.7569], ["Sc", 0.8579, 0.5153, 0.6781], ["O", 0.8343, 0.6817, 0.7022], ["Sc", 0.1776, 0.3476, 0.5617], ["O", 0.4418, 0.5844, 0.8072], ["Si", 0.5385, 0.5402, 0.7716], ["O", 0.5597, 0.0462, 0.897], ["Sc", 0.1212, 0.4913, 0.6544], ["O", 0.3366, 0.6494, 0.5494], ["Sc", 0.1751, 0.9639, 0.8554], ["O", 0.6794, 0.7916, 0.8908], ["Sc", 0.1399, 0.1351, 0.7742], ["O", 0.6122, 0.4341, 0.7926], ["O", 0.1625, 0.9597, 0.6414], ["Si", 0.7757, 0.845, 0.8568], ["Si", 0.8008, 0.7687, 0.6621], ["Sc", 0.867, 0.3849, 0.5307], ["O", 0.4579, 0.6925, 0.6517], ["O", 0.6223, 0.9987, 0.6108], ["O", 0.124, 0.6211, 0.4663], ["O", 0.2311, 0.7705, 0.6963], ["O", 0.4989, 0.9351, 0.5043], ["Sc", 0.561, 0.3731, 0.692], ["O", 0.4674, 0.2728, 0.7307], ["O", 0.0045, 0.7386, 0.5518], ["Sc", 0.387, 0.2567, 0.6189], ["Sc", 0.9636, 0.5986, 0.5883], ["O", 0.4548, 0.788, 0.852], ["O", 0.3162, 0.8129, 0.7795], ["Sc", 0.1564, 0.7936, 0.7527], ["O", 0.2634, 0.1701, 0.5781], ["O", 0.6376, 0.6219, 0.9911], ["Sc", 0.4183, 0.1553, 0.8964], ["O", 0.7239, 0.763, 0.5562], ["Si", 0.0526, 0.4533, 0.8519], ["Sc", 0.6236, 0.918, 0.5557], ["Sc", 0.88, 0.8469, 0.5279], ["O", 0.6138, 0.1272, 0.4688], ["Sc", 0.9668, 0.2722, 0.6172], ["Sc", 0.0199, 0.7266, 0.8317], ["Sc", 0.5885, 0.681, 0.8355], ["O", 0.9369, 0.4479, 0.6272], ["O", 0.8329, 0.8039, 0.4725], ["O", 0.0112, 0.3933, 0.8071], ["Sc", 0.4854, 0.8881, 0.903], ["O", 0.2745, 0.3034, 0.4991], ["O", 0.5899, 0.5755, 0.5875], ["Sc", 0.6204, 0.366, 0.8508], ["O", 0.5606, 0.218, 0.6562], ["Sc", 0.0874, 0.1859, 0.9012], ["Sc", 0.8957, 0.1238, 0.5432], ["Sc", 0.3934, 0.9681, 0.794], ["Sc", 0.4357, 0.323, 0.5281], ["O", 0.0404, 0.6548, 0.6417], ["Sc", 0.3174, 0.3914, 0.8967], ["O", 0.3539, 0.4017, 0.5749], ["O", 0.7242, 0.2975, 0.9033], ["O", 0.9868, 0.5773, 0.8579], ["O", 0.2586, 0.6015, 0.6349], ["O", 0.1047, 0.9486, 0.7969], ["Sc", 0.6497, 0.1679, 0.6054], ["O", 0.9895, 0.9897, 0.5063], ["O", 0.2263, 0.4869, 0.708], ["O", 0.4129, 0.4045, 0.6576], ["O", 0.6407, 0.6319, 0.4654], ["O", 0.9294, 0.1494, 0.7713], ["O", 0.6752, 0.8205, 0.6739], ["Sc", 0.4148, 0.5743, 0.599], ["O", 0.1063, 0.5226, 0.5604], ["O", 0.9087, 0.1226, 0.8827], ["Sc", 0.3714, 0.8192, 0.539], ["O", 0.6138, 0.5467, 0.8767], ["O", 0.0066, 0.2893, 0.5509], ["Sc", 0.8637, 0.361, 0.9295], ["O", 0.8069, 0.238, 0.5853], ["O", 0.8678, 0.3707, 0.9954], ["O", 0.2939, 0.0611, 0.754], ["O", 0.133, 0.1286, 0.4671], ["O", 0.3038, 0.1767, 0.6717], ["O", 0.9358, 0.4616, 0.4831], ["O", 0.9912, 0.3529, 0.8832], ["O", 0.9899, 0.4519, 0.711], ["O", 0.5118, 0.7529, 0.946], ["Sc", 0.7759, 0.7569, 0.7571], ["O", 0.1197, 0.6276, 0.9783], ["Si", 0.7137, 0.6337, 0.5788], ["Sc", 0.3031, 0.6921, 0.8236], ["O", 0.1087, 0.0106, 0.9115], ["O", 0.0737, 0.0008, 0.7168], ["Sc", 0.5263, 0.115, 0.7124], ["O", 0.1406, 0.3374, 0.6243], ["O", 0.4833, 0.5195, 0.7257], ["O", 0.4393, 0.9713, 0.684], ["O", 0.7915, 0.0111, 0.9446], ["O", 0.5163, 0.4377, 0.4938], ["O", 0.1732, 0.7837, 0.856], ["Sc", 0.2689, 0.0139, 0.6915], ["Sc", 0.6613, 0.6386, 0.9261], ["O", 0.4557, 0.2572, 0.9482], ["O", 0.6226, 0.6593, 0.7704], ["O", 0.0049, 0.0822, 0.5958], ["O", 0.9653, 0.7806, 0.7705], ["Sc", 0.9478, 0.9501, 0.9214], ["O", 0.1944, 0.4619, 0.8587], ["O", 0.516, 0.2244, 0.5713], ["Sc", 0.1712, 0.0261, 0.5821], ["Sc", 0.3096, 0.3183, 0.7092], ["Sc", 0.9266, 0.2262, 0.8299], ["O", 0.7831, 0.9932, 0.5443], ["O", 0.4895, 0.8315, 0.583], ["O", 0.6992, 0.1592, 0.7292]]}, "structure_after_r2scan": {"lattice_angstrom": [[11.361, 0.0, 0.0], [0.0, 11.361, 0.0], [0.0, 0.0, 31.91]], "sites_fractional": [["Ge", 0.0231, 0.0172, 0.4512], ["Ge", 0.2294, 0.2375, 0.4487], ["Ge", 0.0109, 0.515, 0.4403], ["Ge", 0.2234, 0.726, 0.439], ["Ge", 0.519, 0.004, 0.4515], ["Ge", 0.731, 0.2155, 0.4475], ["Ge", 0.539, 0.5179, 0.4464], ["Ge", 0.7371, 0.729, 0.4368], ["Ge", 0.1259, 0.3717, 0.4009], ["Ge", 0.3752, 0.1207, 0.4075], ["Ge", 0.1178, 0.8754, 0.4008], ["Ge", 0.3807, 0.6164, 0.4035], ["Ge", 0.6346, 0.3704, 0.4025], ["Ge", 0.8761, 0.1143, 0.4038], ["Ge", 0.6208, 0.8743, 0.4003], ["Ge", 0.8759, 0.6211, 0.3953], ["Ge", 0.9959, 0.2471, 0.3574], ["Ge", 0.2513, 0.001, 0.3581], ["Ge", 0.9977, 0.7525, 0.3544], ["Ge", 0.2521, 0.4975, 0.3567], ["Ge", 0.4987, 0.2476, 0.3591], ["Ge", 0.7501, 0.9972, 0.3564], ["Ge", 0.4952, 0.7488, 0.3566], ["Ge", 0.7502, 0.4936, 0.3544], ["Ge", 0.125, 0.125, 0.3115], ["Ge", 0.375, 0.375, 0.3115], ["Ge", 0.125, 0.625, 0.3115], ["Ge", 0.375, 0.875, 0.3115], ["Ge", 0.625, 0.125, 0.3115], ["Ge", 0.875, 0.375, 0.3115], ["Ge", 0.625, 0.625, 0.3115], ["Ge", 0.875, 0.875, 0.3115], ["Ge", 0.0, 0.0, 0.267], ["Ge", 0.25, 0.25, 0.267], ["Ge", 0.0, 0.5, 0.267], ["Ge", 0.25, 0.75, 0.267], ["Ge", 0.5, 0.0, 0.267], ["Ge", 0.75, 0.25, 0.267], ["Ge", 0.5, 0.5, 0.267], ["Ge", 0.75, 0.75, 0.267], ["Ge", 0.125, 0.375, 0.2225], ["Ge", 0.375, 0.125, 0.2225], ["Ge", 0.125, 0.875, 0.2225], ["Ge", 0.375, 0.625, 0.2225], ["Ge", 0.625, 0.375, 0.2225], ["Ge", 0.875, 0.125, 0.2225], ["Ge", 0.625, 0.875, 0.2225], ["Ge", 0.875, 0.625, 0.2225], ["Ge", 0.0, 0.25, 0.178], ["Ge", 0.25, 0.0, 0.178], ["Ge", 0.0, 0.75, 0.178], ["Ge", 0.25, 0.5, 0.178], ["Ge", 0.5, 0.25, 0.178], ["Ge", 0.75, 0.0, 0.178], ["Ge", 0.5, 0.75, 0.178], ["Ge", 0.75, 0.5, 0.178], ["Ge", 0.125, 0.125, 0.1335], ["Ge", 0.375, 0.375, 0.1335], ["Ge", 0.125, 0.625, 0.1335], ["Ge", 0.375, 0.875, 0.1335], ["Ge", 0.625, 0.125, 0.1335], ["Ge", 0.875, 0.375, 0.1335], ["Ge", 0.625, 0.625, 0.1335], ["Ge", 0.875, 0.875, 0.1335], ["Ge", 0.0051, 0.9975, 0.0878], ["Ge", 0.2477, 0.2527, 0.0877], ["Ge", 0.002, 0.5004, 0.089], ["Ge", 0.2526, 0.7521, 0.0887], ["Ge", 0.5002, 0.9985, 0.0884], ["Ge", 0.7454, 0.2519, 0.0885], ["Ge", 0.4957, 0.501, 0.0877], ["Ge", 0.7495, 0.7548, 0.0882], ["Ge", 0.1302, 0.384, 0.0416], ["Ge", 0.3812, 0.1326, 0.0444], ["Ge", 0.1359, 0.8765, 0.0407], ["Ge", 0.3675, 0.6251, 0.0424], ["Ge", 0.6219, 0.3808, 0.0426], ["Ge", 0.8725, 0.1206, 0.0465], ["Ge", 0.6276, 0.8815, 0.0412], ["Ge", 0.8813, 0.6325, 0.0463], ["Ge", 0.9738, 0.2722, 0.0079], ["Ge", 0.2854, 0.9927, 0.9964], ["Ge", 0.018, 0.7388, 0.0004], ["Ge", 0.2265, 0.5308, 0.9933], ["Ge", 0.515, 0.2381, 0.998], ["Ge", 0.7328, 0.03, 0.9968], ["Ge", 0.5169, 0.732, 0.0021], ["Ge", 0.7557, 0.5097, 0.0037], ["O", 0.8995, 0.8479, 0.8706], ["O", 0.8841, 0.8674, 0.6487], ["O", 0.1396, 0.6452, 0.785], ["O", 0.3273, 0.0241, 0.8531], ["O", 0.7972, 0.5401, 0.556], ["O", 0.8012, 0.2419, 0.4963], ["Sc", 0.9787, 0.01, 0.6564], ["Sc", 0.9397, 0.9647, 0.7625], ["Sc", 0.1656, 0.766, 0.634], ["O", 0.7477, 0.7477, 0.8215], ["O", 0.7354, 0.3922, 0.695], ["O", 0.2458, 0.7943, 0.4874], ["O", 0.7804, 0.6595, 0.6229], ["Sc", 0.1511, 0.6674, 0.5288], ["O", 0.5231, 0.0355, 0.7706], ["O", 0.9494, 0.8231, 0.9625], ["O", 0.1669, 0.3006, 0.7523], ["Sc", 0.7125, 0.121, 0.8891], ["O", 0.2907, 0.4882, 0.9469], ["Sc", 0.097, 0.4667, 0.756], ["O", 0.7213, 0.9779, 0.8433], ["O", 0.7744, 0.5228, 0.9468], ["Sc", 0.8281, 0.248, 0.7179], ["O", 0.2157, 0.8559, 0.5726], ["O", 0.2383, 0.2422, 0.9058], ["Sc", 0.6851, 0.0718, 0.7855], ["O", 0.086, 0.1652, 0.8365], ["O", 0.6356, 0.1457, 0.9848], ["Sc", 0.3392, 0.6204, 0.6899], ["O", 0.4459, 0.3122, 0.8679], ["Sc", 0.5102, 0.8627, 0.6417], ["O", 0.7194, 0.213, 0.8276], ["O", 0.3519, 0.969, 0.949], ["O", 0.9841, 0.2367, 0.9543], ["O", 0.9138, 0.177, 0.6705], ["O", 0.7668, 0.9301, 0.7574], ["Sc", 0.8452, 0.5179, 0.677], ["O", 0.8169, 0.6864, 0.7003], ["Sc", 0.1659, 0.3479, 0.5611], ["O", 0.4267, 0.59, 0.8061], ["Si", 0.5246, 0.5433, 0.7713], ["O", 0.5437, 0.0498, 0.8974], ["Sc", 0.1075, 0.4934, 0.6544], ["O", 0.3217, 0.6508, 0.5482], ["Sc", 0.1606, 0.9662, 0.8559], ["O", 0.6648, 0.7945, 0.8913], ["Sc", 0.1219, 0.1454, 0.7759], ["O", 0.5956, 0.4371, 0.7934], ["O", 0.1513, 0.9625, 0.6413], ["Si", 0.7608, 0.8476, 0.8571], ["Si", 0.7858, 0.7697, 0.6592], ["Sc", 0.8589, 0.3839, 0.5292], ["O", 0.4413, 0.697, 0.6496], ["O", 0.6009, 0.0035, 0.6066], ["O", 0.1196, 0.6177, 0.4633], ["O", 0.2189, 0.7683, 0.6955], ["O", 0.4914, 0.9354, 0.501], ["Sc", 0.55, 0.3759, 0.691], ["O", 0.4575, 0.2736, 0.7293], ["O", 0.997, 0.7383, 0.5503], ["Sc", 0.3752, 0.2619, 0.618], ["Sc", 0.9526, 0.5988, 0.5867], ["O", 0.4407, 0.7921, 0.852], ["O", 0.2986, 0.8226, 0.7787], ["Sc", 0.1398, 0.8035, 0.7503], ["O", 0.2515, 0.1743, 0.5779], ["O", 0.6278, 0.6229, 0.9917], ["Sc", 0.4009, 0.1597, 0.8989], ["O", 0.7163, 0.7615, 0.5542], ["Si", 0.0313, 0.4563, 0.8501], ["Sc", 0.6139, 0.9167, 0.5529], ["Sc", 0.8719, 0.8467, 0.5269], ["O", 0.6106, 0.1268, 0.4656], ["Sc", 0.9553, 0.2718, 0.6165], ["Sc", 0.0084, 0.7294, 0.8307], ["Sc", 0.5733, 0.6836, 0.8351], ["O", 0.9247, 0.4484, 0.6265], ["O", 0.8274, 0.8047, 0.4713], ["O", 0.9904, 0.397, 0.8052], ["Sc", 0.4758, 0.8894, 0.9033], ["O", 0.2668, 0.3029, 0.4973], ["O", 0.5778, 0.5761, 0.5854], ["Sc", 0.6041, 0.3701, 0.8518], ["O", 0.5508, 0.221, 0.6549], ["Sc", 0.0723, 0.1913, 0.9008], ["Sc", 0.8864, 0.1231, 0.5418], ["Sc", 0.3745, 0.9777, 0.7934], ["Sc", 0.4251, 0.329, 0.5269], ["O", 0.0294, 0.6567, 0.6398], ["Sc", 0.2994, 0.3986, 0.8938], ["O", 0.3411, 0.4054, 0.5738], ["O", 0.7078, 0.3004, 0.9029], ["O", 0.9672, 0.5809, 0.8564], ["O", 0.2459, 0.6012, 0.6338], ["O", 0.0864, 0.9557, 0.7981], ["Sc", 0.6373, 0.1711, 0.6033], ["O", 0.9808, 0.9905, 0.5041], ["O", 0.216, 0.4903, 0.7079], ["O", 0.4015, 0.4077, 0.6571], ["O", 0.6359, 0.6328, 0.4632], ["O", 0.9211, 0.1531, 0.7703], ["O", 0.6605, 0.8254, 0.6684], ["Sc", 0.4016, 0.5771, 0.5978], ["O", 0.0924, 0.5206, 0.558], ["O", 0.8921, 0.1268, 0.8827], ["Sc", 0.3584, 0.8205, 0.5374], ["O", 0.5983, 0.55, 0.877], ["O", 0.9966, 0.2873, 0.55], ["Sc", 0.8482, 0.3612, 0.9297], ["O", 0.7964, 0.2381, 0.5835], ["O", 0.8579, 0.3747, 0.9957], ["O", 0.2715, 0.0656, 0.7534], ["O", 0.1285, 0.1269, 0.4646], ["O", 0.2914, 0.182, 0.6712], ["O", 0.9309, 0.4607, 0.4818], ["O", 0.9715, 0.3565, 0.882], ["O", 0.9822, 0.4636, 0.7095], ["O", 0.5009, 0.7561, 0.9472], ["Sc", 0.7657, 0.7577, 0.7573], ["O", 0.1119, 0.6298, 0.9777], ["Si", 0.7026, 0.6326, 0.5768], ["Sc", 0.2882, 0.7006, 0.822], ["O", 0.0938, 0.0161, 0.9114], ["O", 0.0554, 0.9796, 0.7159], ["Sc", 0.5166, 0.117, 0.7098], ["O", 0.1282, 0.3404, 0.6234], ["O", 0.4709, 0.521, 0.7252], ["O", 0.4251, 0.9759, 0.6819], ["O", 0.7777, 0.0094, 0.9442], ["O", 0.5074, 0.4403, 0.4916], ["O", 0.1606, 0.7877, 0.8558], ["Sc", 0.2572, 0.0195, 0.6907], ["Sc", 0.6474, 0.64, 0.9265], ["O", 0.4406, 0.2537, 0.9516], ["O", 0.6104, 0.6604, 0.7698], ["O", 0.9937, 0.0819, 0.5948], ["O", 0.9491, 0.7829, 0.7708], ["Sc", 0.9347, 0.9517, 0.9215], ["O", 0.1734, 0.4634, 0.8559], ["O", 0.5042, 0.2318, 0.5703], ["Sc", 0.1611, 0.0288, 0.5824], ["Sc", 0.2981, 0.3217, 0.7095], ["Sc", 0.9079, 0.2304, 0.8299], ["O", 0.7742, 0.992, 0.5429], ["O", 0.4818, 0.8265, 0.5793], ["O", 0.6888, 0.1558, 0.7282]]}, "definitions": "The barrier for holes is the channel's valence edge less the insulator's, and that for electrons is the insulator's conduction edge less the channel's. By our own rule, the glass's valence edge passes over one filled level for every 20 anions, which in oxides usually puts it 0.2 to 0.7 eV under the highest, and with nitrogen can put it further. Its conduction edge passes over up to as many empty levels that are spread over fewer than ten atoms.", "run_times": ["r²SCAN and HSE06 on the channel's crystal in our DFT code (8 atoms): 44 s on 16 vCPUs (Intel Xeon).", "melt, quench and vibrations of the glass with PET-MAD, 6 runs (107 atoms): 1,843 to 2,151 s each on 4 vCPUs (AMD EPYC).", "r²SCAN relaxation of the glass in our DFT code, 6 runs (107 atoms): 164 to 900 s each on 16 vCPUs (AMD EPYC, Intel Xeon).", "levels of the glass in our DFT code, once with HSE06 and twice with dielectric-dependent PBE0, 6 runs (107 atoms): 231 to 603 s each on 16 vCPUs (AMD EPYC, Intel Xeon).", "melt and quench of the insulator on the channel with PET-MAD, 10 runs (234 atoms): 520 to 1,463 s each on 16 vCPUs (AMD EPYC, Intel Xeon).", "r²SCAN relaxation of the stack in our DFT code, 10 runs (234 atoms): 180 to 473 s each on 16 vCPUs (AMD EPYC, Intel Xeon)."]}